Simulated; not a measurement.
{"reaction": "Ir(MeCp)(cod) + H2 → IrH(cod) + MeCpH", "what": "Exchange of MeCp in (1,5-cyclooctadiene)(methylcyclopentadienyl)iridium with H2, in the gas", "ligands": {"MeCp": "methylcyclopentadienyl", "cod": "1,5-cyclooctadiene"}, "about": "Each species is calculated as one uncharged molecule in vacuum, in its lowest form found, whatever its form in a real solid, liquid or vapour. Molecules are chosen to fill series, and some have never been made.", "series": ["Exchange of MeCp in M(MeCp)(cod) with H2, in the gas", "Exchange of X in Ir(cod)X with H2, in the gas"], "method": {"program": "The DFT code, in Gaussian basis sets, with all electrons and scalar relativity (X2C).", "structures": "Shapes, conformers and spins were searched with the learned potential OrbMol-v2. The lowest few of each spin were then relaxed in PBE0-D3(BJ), which also gave the harmonic vibrations. That used x2c-TZVPPall on C and H, and the energies' basis on other atoms.", "energies": "Single points on those structures, each with a search for lower electronic states, in x2c-TZVPPall (quadruple zeta from K on) with added diffuse functions, and with no counterpoise correction. Open shells are unrestricted, and so is a singlet where that lowers it. Each species has the spin that is lowest in ωB97M-V, which is the main method. ωB97M(2) is a double hybrid. Its second-order term can fail badly for a partly filled d shell, above all in the first row.", "CCSD(T)": "On restricted Hartree–Fock orbitals, in x2c-TZVPPall, plus MP2's change on going to x2c-QZVPPall with added diffuse functions. Hf to Hg instead have cc-pwCVTZ-PP and cc-pwCVQZ-PP, with core potentials. The valence is correlated, with any shells just under it, and the rest is frozen. It isn't extrapolated to a complete basis.", "thermal_terms": "An ideal gas at 1 bar, of rigid rotors with PBE0-D3(BJ)'s unscaled harmonic vibrations. The entropy of modes under about 100 cm⁻¹ is damped by Grimme's formula. Only one conformer counts, so entropies and free energies of floppy molecules are rough. All the methods share these terms, and the spin–orbit shift.", "charges_and_bond_orders": "Intrinsic charges and spin populations come from the DFT code's own form of intrinsic atomic orbitals, and bond orders are Wiberg–Mayer indices in similar orbitals.", "spin_orbit_coupling": "Its shift is that of self-consistent two-component PBE0, in a triple-zeta basis with spin–orbit core potentials on heavy atoms. A light degenerate radical has its first-order lowering instead, and a free F, Cl or Br atom has its hydride's shift plus that lowering (an atom's from the DFT code's built-in PBE atom)."}, "check_against_measurements": "This reaction counts as unchecked, as the check had too few cases like it. On 30 measured exchange enthalpies (nearly all the mean, per ligand, of replacing all of a centre's halides, methyls or hydrides with HF or water), ωB97M-V is off by a mean of 5 kJ/mol (11%), and passes the marks that were set beforehand.", "check_of_the_search": "Of 139 random reactions that were searched again, with 2.5 times the effort and other random starts, 0 of 263 species and 2 of 32 saddles came out over 4 kJ/mol lower. The largest fall in a barrier was 41 kJ/mol (13%). The reaction enthalpies moved by a mean of 0.1 kJ/mol (0.04%). That leaves out 1 whose repeat hadn't ended.", "products_less_reactants": {"enthalpy_at_298_K_kJ_per_mol": {"ωB97M-V": 243.7, "PBE0-D3(BJ)": 233.2, "r²SCAN-D4": 225.6, "ωB97M(2)": 268.9, "CCSD(T)": 243.9}, "agreement": "The 5 values agree on its sign. They span 43 kJ/mol, or 18% of ωB97M-V's.", "its_parts_kJ_per_mol": {"ωB97M-V electronic energy": 237.5, "spin–orbit shift": -2.5, "PBE0-D3(BJ) zero-point energy": 14.5, "heating to 298 K": -5.8}, "PBE0-D3(BJ)_entropy_at_298_K_J_per_mol_K": 80, "ωB97M-V_Gibbs_energy_at_1_bar_kJ_per_mol": {"298 K": 220, "500 K": 203, "700 K": 187}, "D3(BJ)_dispersion's_part_of_PBE0's_value_kJ_per_mol": 22.4}, "barrier": {"path": "One step, in the reactant's spin, in which one molecule of the co-reactant binds to the centre, and passes a hydrogen to the leaving ligand's donor atom. No other mechanism was searched, and one may be faster. Oxidative addition followed by reductive elimination, a common path on a centre with d electrons to spare, wasn't searched.", "no_result": "The learned potential OrbMol-v2 found a saddle point, but neither PBE0-D3(BJ) nor ωB97M-V gave one from it that joins these reactants and products. That doesn't show that there is none."}, "species": [{"species": "Ir(MeCp)(cod)", "name": "(1,5-cyclooctadiene)(methylcyclopentadienyl)iridium", "formula": "C14H19Ir", "spin": "singlet", "spins_tried": ["singlet", "triplet"], "starts_relaxed": {"by the learned potential": 54, "by DFT, until clearly higher": 5}, "in_PBE0-D3(BJ)": {"bonds_to_the_centre": [{"ligand": "MeCp", "count": 1, "binds": "by 5 of its 5 possible donor atoms", "distances_Å": {"Ir–C": [2.183, 2.233, 2.249, 2.25, 2.278]}, "sum_of_those_bonds'_orders": 1.24, "ligand's_intrinsic_charge_e": -0.36}, {"ligand": "cod", "count": 1, "binds": "by 4 of its 4 possible donor atoms", "distances_Å": {"Ir–C": [2.093, 2.097, 2.099, 2.107]}, "sum_of_those_bonds'_orders": 2.27, "ligand's_intrinsic_charge_e": -0.47}], "angles_degrees": {"MeCp–Ir–cod": [179]}, "centre's_charge_e": {"intrinsic": 0.82, "Bader": 0.56}, "dipole_moment_D": 1.29, "highest_filled_level_eV": -5.58, "orbital_gap_eV": 5.38, "zero_point_energy_kJ_per_mol": 775.9, "entropy_at_298_K_J_per_mol_K": 486, "strongest_harmonic_infrared_bands_[cm⁻¹,km/mol]": [[3008, 136], [3051, 51], [3061, 101], [3113, 65], [3135, 102]], "atoms_Å": "Ir 0.000 0.000 0.000; C -1.849 0.010 -1.281; C -1.508 -1.358 -1.034; C -1.210 -2.384 -2.071; C -1.573 -1.567 0.366; C -1.921 -0.324 0.984; C -2.137 0.645 -0.048; H -1.891 0.470 -2.257; H -0.723 -1.937 -2.939; H -2.131 -2.859 -2.418; H -0.556 -3.162 -1.679; H -1.385 -2.501 0.873; H -2.071 -0.167 2.041; H -2.453 1.666 0.088; C 1.756 2.347 0.798; C 2.321 1.951 -0.564; C 1.443 0.908 -1.237; C 1.700 -0.497 -1.123; C 2.825 -1.079 -0.300; C 2.819 -0.531 1.124; C 1.417 -0.116 1.544; C 0.942 1.230 1.407; H 2.550 2.672 1.483; H 1.090 3.205 0.672; H 2.396 2.831 -1.206; H 3.339 1.567 -0.468; H 1.000 1.235 -2.174; H 1.435 -1.103 -1.987; H 3.795 -0.916 -0.790; H 2.678 -2.161 -0.267; H 3.497 0.321 1.219; H 3.195 -1.287 1.816; H 1.020 -0.673 2.389; H 0.242 1.569 2.167"}}, {"species": "H2", "name": "hydrogen", "formula": "H2", "smiles": "[H][H]", "spin": "singlet"}, {"species": "IrH(cod)", "name": "(1,5-cyclooctadiene)hydridoiridium", "formula": "C8H13Ir", "spin": "singlet", "spins_tried": ["singlet", "triplet"], "starts_relaxed": {"by the learned potential": 46, "by DFT, until clearly higher": 3}, "in_PBE0-D3(BJ)": {"bonds_to_the_centre": [{"ligand": "H", "count": 1, "distances_Å": {"Ir–H": 1.63}, "bond_order": 0.69, "relaxed_force_constant_N_per_m": 239, "ligand's_intrinsic_charge_e": -0.3}, {"ligand": "cod", "count": 1, "binds": "by 4 of its 4 possible donor atoms", "distances_Å": {"Ir–C": [2.034, 2.036, 2.142, 2.17]}, "sum_of_those_bonds'_orders": 2.44, "ligand's_intrinsic_charge_e": -0.18}], "angles_degrees": {"H–Ir–cod": [136]}, "centre's_charge_e": {"intrinsic": 0.48, "Bader": 0.39}, "dipole_moment_D": 1.94, "highest_filled_level_eV": -5.77, "orbital_gap_eV": 4.04, "zero_point_energy_kJ_per_mol": 500.0, "entropy_at_298_K_J_per_mol_K": 384, "strongest_harmonic_infrared_bands_[cm⁻¹,km/mol]": [[2064, 292], [3022, 75], [3067, 66], [3105, 50], [3128, 44]], "atoms_Å": "Ir 0.000 0.000 0.000; H -0.891 0.044 -1.364; C 0.561 1.829 2.297; C 0.890 2.667 1.054; C 0.480 1.966 -0.230; C 1.383 1.125 -0.980; C 2.792 0.808 -0.557; C 2.893 0.365 0.911; C 1.637 -0.329 1.386; C 0.589 0.345 2.030; H 1.239 2.091 3.118; H -0.444 2.082 2.640; H 1.957 2.898 1.015; H 0.377 3.627 1.121; H -0.281 2.487 -0.806; H 1.235 1.092 -2.056; H 3.149 0.000 -1.201; H 3.452 1.664 -0.748; H 3.098 1.224 1.553; H 3.746 -0.305 1.026; H 1.723 -1.399 1.566; H -0.053 -0.251 2.680"}}, {"species": "MeCpH", "name": "1-methylcyclopentadiene", "formula": "C6H8", "smiles": "CC1=CC=CC1", "spin": "singlet"}], "run_times": ["search over shapes, conformers and spins, with the learned potential OrbMol-v2, 4 runs (2 to 34 atoms): 10 to 262 s each on 4 vCPUs (AMD EPYC).", "PBE0-D3(BJ) relaxations and vibrations, in the DFT code (34 atoms): 863 s on 16 vCPUs (AMD EPYC).", "single points in four functionals, with PBE0's charges and bond orders, in the DFT code (34 atoms): 318 s on 16 vCPUs (AMD EPYC).", "PBE0-D3(BJ) relaxations and vibrations, in the DFT code, 2 runs (2 to 14 atoms): 3 to 38 s each on 4 vCPUs (AMD EPYC).", "single points in four functionals, with PBE0's charges and bond orders, in the DFT code, 2 runs (2 to 14 atoms): 10 to 54 s each on 4 vCPUs (AMD EPYC).", "PBE0-D3(BJ) relaxations and vibrations, in the DFT code (22 atoms): 439 s on 8 vCPUs (AMD EPYC).", "single points in four functionals, with PBE0's charges and bond orders, in the DFT code (22 atoms): 618 s on 8 vCPUs (AMD EPYC).", "PBE0 single points without and with spin–orbit coupling, in the DFT code (34 atoms): 23 s on 16 vCPUs (AMD EPYC).", "CCSD(T) in a triple-zeta basis, and MP2 in a quadruple-zeta one, in the DFT code, 2 runs (22 to 34 atoms): 25 to 161 s each on one H200.", "PBE0 single points without and with spin–orbit coupling, in the DFT code, 2 runs (2 to 14 atoms): 3 to 6 s each on 4 vCPUs (AMD EPYC).", "CCSD(T) in a triple-zeta basis, and MP2 in a quadruple-zeta one, in the DFT code (2 atoms): 3 s on 4 vCPUs (AMD EPYC).", "PBE0 single points without and with spin–orbit coupling, in the DFT code (22 atoms): 22 s on 8 vCPUs (AMD EPYC).", "CCSD(T) in a triple-zeta basis, and MP2 in a quadruple-zeta one, in the DFT code (14 atoms): 27 s on 16 vCPUs (AMD EPYC).", "search for the saddle point, with the learned potential OrbMol-v2 (36 atoms): 1,196 s on 4 vCPUs (AMD EPYC).", "PBE0-D3(BJ) saddle search and vibrations, in the DFT code (36 atoms): 1,090 s on 16 vCPUs (AMD EPYC).", "ωB97M-V saddle search, relaxations and vibrations, in the DFT code (36 atoms): 847 s on 32 vCPUs (AMD EPYC)."]}